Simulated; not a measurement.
{"formula": "SrSn3Se4", "space_group": "Cmmm", "property": "Mössbauer parameters", "of": {"nucleus": "119Sn"}, "method": {"name": "r²SCAN+rVV10", "program": "dft", "known_error": "In our tests its isomer shifts missed 27 measured ones by 0.12 mm/s on average, and its splittings were typically a quarter off, and too large for tin(II)."}, "notes": ["The parameters are for atoms at rest. Velocities are for the γ ray of 23.87 keV. The splitting has the sign of eQVzz, for the excited level's tabulated quadrupole moment Q of −132 mb (Stone, IAEA, INDC(NDS)-0833, 2021). A site's number counts its element's sites in the structure's order.", "The isomer shift is against CaSnO₃ or SnO₂, from the density at the nucleus by a straight line that is fitted to the measured shifts of 27 sites. How well it ranks similar crystals hasn't been tested.", "Spin–orbit coupling is left out, which can move the gradients at and beside Sn. In our tests it moved some heavy elements' by next to nothing, and Bi's in Bi₂Se₃ by over half.", "Where the asymmetry is near 1, the signs and Vzz's axis say little.", "The remaining notes are on the crystal's structure and ground state.", "The ground state's two gaps alone don't show whether spin–orbit coupling has inverted the bands."], "caution": "The crystal's structure or ground state is in some doubt; see the notes after the results.", "structure": {"cell": {"a": 8.596, "b": 12.148, "c": 4.289}, "sites": [["Sr", "2a", 0, 0, 0], ["Sn", "2b", 0.5, 0, 0], ["Sn", "4f", 0.25, 0.25, 0.5], ["Se", "4h", 0.2542, 0, 0.5], ["Se", "4i", 0, 0.2523, 0]], "relaxed_in": "r²SCAN+rVV10", "starting_structure": "a calculated one from the Alexandria database"}, "values": {"sites": {"Sn1": {"isomer_shift_mm_per_s": 4.02, "quadrupole_splitting_mm_per_s": 0.03, "Vzz_1e21_V_per_m2": -0.28, "asymmetry": 0.83, "Vzz_axis": "along c"}, "Sn2": {"isomer_shift_mm_per_s": 3.72, "quadrupole_splitting_mm_per_s": -0.06, "Vzz_1e21_V_per_m2": 0.7, "asymmetry": 0.8, "Vzz_axis": "at 43° to its shortest bond (to Se)"}}, "mean_isomer_shift_mm_per_s": 3.82}, "ground_state": {"method": "r²SCAN+rVV10", "program": "dft", "energy_above_hull_meV_per_atom": 63, "magnetic_order": "none"}, "notes_on_the_results": {"notes": ["By Löwdin's projections, Sn1's valence shell holds 1.93 s and 1.61 p electrons, of which the p orbital along the axis of Vzz holds 0.54 electrons, and the two across it 0.54 each on average; Sn2's valence shell holds 1.88 s and 1.71 p electrons, of which the p orbital along the axis of Vzz holds 0.56 electrons, and the two across it 0.57 each on average. These counts move charge from anions to cations, so they compare only between sites with like neighbours, and to about 0.03 electron. In our tests an imbalance of under 0.2 electron followed the gradient poorly. In a few test crystals an s electron was worth about +3.6 mm/s of shift, and a p electron −0.4.", "The remaining notes are on the crystal's structure and ground state.", "Another structure of this formula, one from OQMD in space group Pm, lies 32 meV per atom below the crystal.", "The ground state's bands, in r²SCAN+rVV10, touch or overlap only slightly, and that functional can close a real gap."]}, "run_times": {"this_property": ["r²SCAN+rVV10 single point with electric field gradients, 2 runs (8 atoms): 15 s (864 k-points) and 24 s (1,920 k-points) on 16 vCPUs (AMD EPYC).", "r²SCAN+rVV10 single point (8 atoms, 384 k-points): 19 s on 4 vCPUs (AMD EPYC).", "Together these used 12 vCPU-minutes."]}}